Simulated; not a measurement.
{"formula": "CrTi(PO4)3", "space_group": "P1", "property": "Bader charges", "method": {"name": "r²SCAN+U (U = 1 eV on Cr and 1.4 eV on Ti), with Bader's analysis of the density", "program": "our DFT code", "known_error": "In our tests on over 100 crystals, our DFT code's and VASP's mean charges of an element differed by 0.01 e in the median, and by about 0.3 e at most, in perchlorates, where our DFT code's match a calculation with all the electrons."}, "notes": ["Sites are numbered by element in the order of the structure's list, and are given only where an element's atoms differ by 0.05 e or more.", "A Bader charge is not an oxidation state: in a salt it's usually smaller, and in an alloy it also counts how the atoms share the space.", "Our own script averages the atoms' charges, and gives any maximum of the density on a bond between two like atoms of a non-metal or metalloid to those atoms.", "The remaining notes are on the crystal's structure and ground state.", "r²SCAN+U can choose the wrong magnetic order, or give one to a crystal that really has none.", "With a U, an order of the d orbitals can distort a crystal far more than it really does."], "structure": {"cell": {"a": 8.417, "b": 8.418, "c": 8.579, "alpha": 60.66, "beta": 60.69, "gamma": 60.5}, "sites": [["Cr", "1a", 0, 0, 0], ["Cr", "1a", 0.4991, 0.5005, 0.5005], ["Ti", "1a", 0.2335, 0.2285, 0.3355], ["Ti", "1a", 0.7288, 0.7326, 0.8362], ["P", "1a", 0.1283, 0.8201, 0.6783], ["P", "1a", 0.3201, 0.6281, 0.1781], ["P", "1a", 0.3978, 0.1219, 0.6641], ["P", "1a", 0.6218, 0.898, 0.1644], ["P", "1a", 0.8345, 0.3846, 0.6714], ["P", "1a", 0.8854, 0.3344, 0.1713], ["O", "1a", 0.0137, 0.3742, 0.5], ["O", "1a", 0.0618, 0.2769, 0.2185], ["O", "1a", 0.0775, 0.8379, 0.8714], ["O", "1a", 0.139, 0.807, 0.1647], ["O", "1a", 0.1708, 0.9974, 0.5197], ["O", "1a", 0.2181, 0.0819, 0.8265], ["O", "1a", 0.2933, 0.4644, 0.1736], ["O", "1a", 0.3045, 0.6364, 0.6666], ["O", "1a", 0.338, 0.5761, 0.3717], ["O", "1a", 0.3884, 0.1754, 0.4716], ["O", "1a", 0.4119, 0.2944, 0.6717], ["O", "1a", 0.4501, 0.082, 0.1824], ["O", "1a", 0.4998, 0.6662, 0.0206], ["O", "1a", 0.5783, 0.7205, 0.3283], ["O", "1a", 0.5797, 0.9476, 0.684], ["O", "1a", 0.6638, 0.4216, 0.617], ["O", "1a", 0.6737, 0.8878, 0.9727], ["O", "1a", 0.6994, 0.3468, 0.3392], ["O", "1a", 0.7813, 0.5592, 0.7192], ["O", "1a", 0.7963, 0.9089, 0.1717], ["O", "1a", 0.8457, 0.1978, 0.839], ["O", "1a", 0.8763, 0.5143, 0.0002], ["O", "1a", 0.9189, 0.1655, 0.1161], ["O", "1a", 0.9626, 0.7968, 0.6734]], "relaxed_in": "r²SCAN+U (U = 1 eV on Cr and 1.4 eV on Ti)", "starting_structure": "a calculated one from the Materials Project"}, "values": {"mean_charges_e": {"Cr": 2.31, "Ti": 2.53, "P": 3.91, "O": -1.38}, "charges_of_unlike_sites_e": {"O1": -1.45, "O2": -1.43, "O3": -1.3, "O4": -1.34, "O5": -1.46, "O6": -1.41, "O7": -1.42, "O8": -1.34, "O9": -1.29, "O10": -1.43, "O11": -1.3, "O12": -1.42, "O13": -1.46, "O14": -1.41, "O15": -1.42, "O16": -1.23, "O17": -1.43, "O18": -1.4, "O19": -1.43, "O20": -1.3, "O21": -1.4, "O22": -1.45, "O23": -1.22, "O24": -1.42}, "mean_basin_volumes_Å3": {"Cr": 6.4, "Ti": 6.6, "P": 2.8, "O": 15.6}}, "ground_state": {"method": "r²SCAN+U", "program": "our DFT code", "energy_above_hull_meV_per_atom": 78, "magnetic_order": "ferromagnetic"}, "notes_on_the_results": {"notes": ["The basins leave out 4% of the cell, where the density is under 0.001 electrons per bohr³.", "The remaining notes are on the crystal's structure and ground state.", "The crystal's structure is within 0.1 Å of space group Cc.", "The crystal's relaxation began in space group R3c with 34 atoms in the primitive cell, and didn't keep that symmetry.", "In our tests on oxides of tetravalent or pentavalent Cr, so narrow a gap in r²SCAN with a U was typically a quarter of HSE06's. So it may be several times too narrow, though the only one that we could set against measurement was too wide."]}, "run_times": {"this_property": ["Our DFT code, r²SCAN+U single point with Bader charges (68 atoms, 108 k-points, spin-polarised): 12 min on 32 vCPUs (AMD EPYC)."]}}